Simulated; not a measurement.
{"formula": "RuIr5B4", "space_group": "C2/m", "property": "plasma frequency and Fermi velocity", "method": {"name": "r²SCAN", "program": "The DFT code and BoltzTraP2 26.3.1", "known_error": "In our tests on 28 metals, its plasma frequencies missed the measured ones by 13% in the median and were mostly too high, most of all in the magnets Fe and FeSn, at 1.7 and 2.6 times the measured."}, "notes": ["BoltzTraP2 interpolated the bands from 3852 irreducible k-points. The sums over the Fermi surface are at 300 K, without spin–orbit coupling. The plasma frequency is Drude's, unscreened. All electrons are taken to have one mean free path λ, which isn't calculated. Correlations that make electrons heavier are left out."], "values": {"plasma_frequency_eV": 6.78, "rms_fermi_velocity_1e5_m_per_s": 8.27, "resistivity_times_mean_free_path_1e-16_ohm_m2": 9.07, "lowest_plasma_frequency_eV": 6.09, "highest_plasma_frequency_eV": 7.61, "resistivity_times_mean_free_path_along_best_axis_1e-16_ohm_m2": 6.66, "resistivity_times_mean_free_path_along_worst_axis_1e-16_ohm_m2": 11.3}, "structure": {"cell": {"a": 15.477, "b": 2.806, "c": 5.741, "beta": 111.49}, "sites": [["Ru", "2a", 0, 0, 0], ["Ir", "2c", 0, 0, 0.5], ["Ir", "4i", 0.3291, 0, 0.3274], ["Ir", "4i", 0.3296, 0, 0.8331], ["B", "4i", 0.123, 0, 0.3713], ["B", "4i", 0.4342, 0, 0.1827]], "relaxed_in": "r²SCAN", "starting_structure": "a calculated one from the Alexandria database"}, "ground_state": {"method": "r²SCAN", "program": "dft", "energy_above_hull_meV_per_atom": 0, "magnetic_order": "none"}, "notes_on_the_results": {"notes": ["The plasma frequency is 7.61 eV along b, 6.54 at 3° from c and 6.09 at 3° from the normal to the bc plane, with a root mean square of 6.78. On their own k-mesh, these sums have 0.30 states per eV and atom at the Fermi level.", "The resistivity times λ is 6.66 × 10⁻¹⁶ Ω m² along b, 10.9 at 10° from the normal to the bc plane and 11.3 at 10° from c, with a harmonic mean of 9.07."]}, "run_times": {"this_property": ["r²SCAN single point with band energies, 9 runs (10 atoms, 405 k-points): from 11 s (bands at 180 k-points) to 37 s (bands at 1,284 k-points) on 16 vCPUs (AMD EPYC), summing to 3.0 min.", "BoltzTraP2, band interpolation and Boltzmann transport, 3 runs (10 atoms, 8 bands): from 25 s (463 irreducible k-points) to 27 s (1,332 irreducible k-points) on 4 vCPUs (AMD EPYC), summing to 78 s.", "BoltzTraP2, band interpolation and Boltzmann transport (10 atoms, 8 bands, 3,852 irreducible k-points): 40 s on 32 vCPUs (Intel Xeon).", "Together these used 75 vCPU-minutes."]}}